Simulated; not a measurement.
{"material": "amorphous SiO₂/largely crystalline HfO₂ with an oxide layer of 75% Tc and 25% Nb", "family": "dipole layers between amorphous silica and largely crystalline hafnia", "design": {"dopant": "Nb", "codopant": "Tc", "share": 75}, "added_cations_1e14_per_cm2": {"Nb": 1.81, "Tc": 5.44}, "method": "Learned potentials made this structure. NEP89 quenched the two films, and PET-MAD relaxed them, and then, with every mass set to 25 u, melted the middle of the stack at 5000 K, held it at 3200 K for 4.5 ps, cooled it to 1400 K in 9 ps and then to 100 K, and relaxed it. r²SCAN at 500 eV (PAW, Γ point, dipole correction) then relaxed it for up to 12 steps, towards 0.12 eV/Å. Atoms tagged 0 stayed where the potentials put them, and those tagged 2 moved as one body. The undoped stacks' and crystalline oxides' values were calculated beforehand in the DFT code, with the same PAW files. A threshold shift is the vacuum step of a blank, which is the same stack with a layer of HfO₂, less this stack's. In trials with Tc alone, no chain of bonds joined the silica to the hafnia in 8 of 11 cells. The shift of such a cell is that of two separate faces with the oxide between them, and not of a bonded gate stack.", "check_against_measurements": "This method missed its check: for six elements, differences between mean shifts were 0.32 V off, where 0.25 was allowed and predicting no change gives 0.44. That supports a large change's direction, and not its size. The other quantities are unchecked. No measured shift was compared for Nb. No measured shift was compared for Tc.", "limits": "There is no silicon channel, gate metal or fixed charge, and the layer was put at the interface by hand. The potentials have no explicit long-range electrostatics. PET-MAD's energies favour large dipoles more than r²SCAN's do, so it probably exaggerates differences between layers. The slab's free faces can set its gap. The melt's height is fixed by an assumed volume for each oxide, which the added thickness mostly repeats.", "note": "This is one small glass. Its step scatters from glass to glass by 0.6 to 1.2 V, depending on the layer, so only the mean of many is a prediction. A state's shares are as the DFT code divides it among the atoms, and another division would give other shares.", "zero_of_the_shifts": "The blank only adds HfO₂ to HfO₂, which should shift nothing, yet its vacuum step lies 0.26 ± 0.05 V from that of the stack with no layer, for an unknown cause. So the zero of these shifts is unsure by about that much, and those from the blank were mostly more negative than the measured ones.", "r2SCAN": {"vacuum_step_hafnia_less_silica_eV": -2.146, "slab_gap_eV": 1.34, "highest_filled_state_shares": {"O": 0.95, "Si": 0.04, "Hf": 0.0, "Tc": 0.0, "Nb": 0.0}, "lowest_empty_state_shares": {"O": 0.5, "Si": 0.0, "Hf": 0.0, "Tc": 0.47, "Nb": 0.03}, "threshold_shift_V": 0.143, "largest_force_left_eV_per_angstrom": 0.068, "dopants": {"Nb": {"effective_coordination_number": 4.48, "oxygen_bond_angstrom": 1.897, "share_of_its_oxygens_on_Si": 0.11, "share_of_its_oxygens_on_Hf": 0.56}, "Tc": {"effective_coordination_number": 3.88, "oxygen_bond_angstrom": 1.72, "share_of_its_oxygens_on_Si": 0.24, "share_of_its_oxygens_on_Hf": 0.12}}, "Si_O_Si_bridges": 45, "oxygens_on_one_Si": 7, "O_O_bonds": 0}, "structure_from_the_learned_potentials": {"cell_angstrom": [10.5, 10.5, 32.0], "elements": "O O Si O Si Si Si O O O O Si O O O O O O O Si O Si O Si O Si Si O O Si O Si O O O O O Si O O Si O Si Si O O Si O O O O Si Si O O O Si O Si O O O O O O O O Si O Si Si O Hf O O Hf O Hf O O Hf O Hf O O O O O Hf Hf O O Hf O O O O Hf O O Hf O O O O O O O Hf Hf O O O O Hf O Hf O Hf Hf O O Hf Hf Hf O O Hf O O Hf O Hf O O O O Hf O Hf O O O O O O Tc O O O O O O Tc Tc Nb O O O Tc O Tc O O O O O O Tc O O O O O O O O Nb", "tags": "0111000110110110100101010110110110111100010001011111101100011000100111012211111112222121122112112121121111221221212222211222112122222111221121211111111111111111111111111111111111", "positions_angstrom": [[1.367, 3.552, 9.031], [0.832, 5.926, 10.346], [6.933, 4.739, 9.569], [3.6, 6.503, 14.804], [2.68, 0.043, 7.236], [1.785, 3.06, 7.535], [7.221, 2.867, 5.92], [2.253, 6.682, 12.483], [10.156, 6.135, 12.601], [1.906, 1.447, 7.468], [6.2, 10.409, 11.167], [6.376, 6.741, 11.865], [5.672, 4.278, 8.623], [3.493, 4.498, 13.365], [7.321, 6.552, 13.137], [3.459, 10.0, 8.582], [0.865, 0.487, 11.221], [0.466, 3.497, 6.61], [2.461, 7.602, 8.562], [0.812, 6.792, 11.753], [6.526, 1.433, 5.518], [3.574, 6.145, 13.187], [8.234, 2.994, 7.272], [7.399, 9.514, 10.582], [9.153, 5.465, 6.542], [8.807, 5.948, 13.482], [10.101, 3.89, 15.124], [6.089, 9.77, 6.752], [6.976, 8.019, 11.048], [9.049, 9.057, 15.022], [8.081, 5.749, 8.86], [0.04, 9.642, 10.802], [3.288, 3.864, 16.114], [5.876, 3.805, 6.133], [0.512, 8.367, 11.664], [9.967, 3.579, 10.731], [6.252, 5.609, 10.741], [0.851, 4.276, 10.374], [10.291, 7.312, 7.855], [7.688, 7.738, 7.33], [4.943, 3.433, 7.443], [0.977, 3.95, 14.221], [8.811, 6.591, 7.663], [9.366, 3.856, 6.39], [3.839, 0.305, 6.088], [3.96, 8.747, 10.727], [5.399, 0.698, 6.485], [4.273, 6.1, 19.736], [1.845, 3.953, 11.59], [4.255, 1.26, 11.739], [4.864, 6.785, 12.489], [9.3, 1.263, 13.741], [8.611, 3.35, 11.578], [5.242, 8.067, 8.542], [7.515, 3.432, 10.358], [0.301, 0.627, 13.665], [3.756, 8.474, 9.114], [8.5, 3.417, 5.0], [6.584, 8.789, 7.92], [8.512, 10.436, 14.318], [2.694, 9.98, 12.758], [1.533, 9.385, 6.939], [3.312, 3.668, 7.233], [7.314, 9.8, 8.969], [9.212, 5.212, 14.896], [0.505, 9.265, 9.332], [5.182, 1.82, 7.675], [2.132, 3.603, 13.125], [0.818, 9.423, 18.581], [1.583, 0.656, 12.684], [1.046, 8.33, 8.118], [8.937, 9.839, 10.986], [8.408, 9.55, 25.466], [4.91, 0.486, 26.993], [4.659, 6.693, 22.593], [3.142, 7.976, 22.909], [0.91, 4.692, 19.412], [5.085, 5.014, 21.314], [8.574, 9.264, 23.162], [4.873, 9.201, 23.352], [10.114, 2.547, 22.921], [10.156, 5.418, 25.184], [1.404, 4.299, 25.47], [3.158, 0.162, 25.181], [3.156, 5.409, 25.175], [1.459, 6.738, 22.73], [10.158, 0.167, 25.173], [3.081, 4.29, 21.41], [1.269, 5.142, 21.435], [6.658, 6.885, 26.566], [1.406, 0.484, 26.994], [4.959, 3.323, 19.699], [4.871, 0.059, 21.626], [1.403, 2.926, 26.944], [1.406, 1.524, 23.25], [2.355, 2.01, 13.125], [4.903, 2.928, 26.948], [8.351, 5.164, 21.565], [3.156, 2.884, 24.988], [6.55, 9.209, 21.457], [6.664, 2.562, 22.91], [8.405, 5.738, 27.0], [0.079, 9.437, 15.73], [1.401, 4.038, 23.298], [1.422, 9.287, 23.411], [3.065, 1.34, 21.344], [10.156, 8.141, 24.987], [6.657, 8.139, 24.983], [6.551, 7.743, 22.76], [10.158, 6.888, 26.572], [4.907, 5.736, 26.989], [8.702, 9.254, 19.777], [10.158, 2.891, 24.986], [8.375, 3.995, 23.348], [3.158, 6.883, 26.562], [3.157, 8.135, 24.979], [10.159, 1.634, 26.568], [6.659, 0.166, 25.176], [6.658, 1.632, 26.571], [3.143, 2.752, 22.857], [8.39, 1.44, 23.123], [8.408, 0.484, 26.994], [1.407, 9.549, 25.465], [3.158, 1.632, 26.572], [10.143, 7.818, 22.905], [4.936, 4.016, 23.224], [8.407, 8.18, 26.939], [1.491, 0.128, 21.82], [4.906, 8.177, 26.937], [8.409, 2.926, 26.941], [4.907, 4.294, 25.469], [6.658, 5.414, 25.178], [8.408, 4.301, 25.471], [8.624, 4.728, 19.43], [4.871, 1.482, 23.094], [6.695, 6.356, 21.236], [1.409, 8.178, 26.938], [4.908, 9.548, 25.465], [0.24, 8.994, 21.318], [8.29, 0.008, 21.559], [1.409, 5.737, 26.995], [2.234, 6.129, 17.476], [6.652, 2.887, 24.99], [7.194, 1.888, 18.682], [1.806, 7.138, 19.974], [10.026, 6.94, 18.199], [6.999, 7.668, 16.904], [4.821, 5.814, 17.288], [2.018, 0.719, 16.768], [10.354, 3.955, 16.747], [10.117, 3.988, 21.52], [5.176, 9.719, 13.43], [9.368, 2.461, 14.838], [3.057, 6.902, 18.74], [4.473, 10.124, 11.974], [10.122, 8.155, 19.669], [6.672, 1.184, 21.336], [7.717, 6.136, 17.012], [3.55, 8.403, 18.202], [4.349, 5.12, 15.797], [6.776, 3.862, 21.378], [5.514, 1.915, 18.817], [5.858, 7.726, 15.672], [10.17, 1.023, 21.371], [8.708, 1.876, 12.352], [4.91, 1.996, 17.258], [8.243, 8.955, 16.476], [8.421, 6.706, 23.046], [0.593, 10.437, 17.128], [6.342, 8.102, 18.386], [9.936, 1.076, 17.488], [4.902, 0.407, 19.526], [5.747, 4.512, 15.113], [3.155, 9.291, 21.409], [8.393, 4.443, 12.702], [9.13, 7.693, 14.28], [9.894, 6.654, 20.994], [10.007, 5.017, 18.302]]}, "structure_after_r2SCAN": {"cell_angstrom": [10.5, 10.5, 32.0], "elements": "O O Si O Si Si Si O O O O Si O O O O O O O Si O Si O Si O Si Si O O Si O Si O O O O O Si O O Si O Si Si O O Si O O O O Si Si O O O Si O Si O O O O O O O O Si O Si Si O Hf O O Hf O Hf O O Hf O Hf O O O O O Hf Hf O O Hf O O O O Hf O O Hf O O O O O O O Hf Hf O O O O Hf O Hf O Hf Hf O O Hf Hf Hf O O Hf O O Hf O Hf O O O O Hf O Hf O O O O O O Tc O O O O O O Tc Tc Nb O O O Tc O Tc O O O O O O Tc O O O O O O O O Nb", "tags": "0111000110110110100101010110110110111100010001011111101100011000100111012211111112222121122112112121121111221221212222211222112122222111221121211111111111111111111111111111111111", "positions_angstrom": [[1.367, 3.552, 9.031], [0.788, 5.892, 10.387], [6.934, 4.74, 9.565], [3.585, 6.471, 14.838], [2.68, 0.043, 7.236], [1.785, 3.06, 7.535], [7.221, 2.867, 5.92], [2.194, 6.635, 12.548], [10.095, 6.15, 12.648], [1.906, 1.447, 7.468], [6.172, 10.418, 11.147], [6.333, 6.713, 11.878], [5.672, 4.278, 8.623], [3.457, 4.458, 13.419], [7.254, 6.463, 13.156], [3.459, 10.0, 8.582], [0.828, 0.461, 11.233], [0.466, 3.497, 6.61], [2.461, 7.602, 8.562], [0.765, 6.765, 11.79], [6.526, 1.433, 5.518], [3.534, 6.097, 13.213], [8.234, 2.994, 7.272], [7.371, 9.497, 10.583], [9.153, 5.465, 6.542], [8.752, 5.902, 13.526], [10.069, 3.823, 15.11], [6.089, 9.77, 6.752], [6.936, 8.02, 11.104], [8.969, 9.009, 15.033], [8.081, 5.749, 8.86], [0.015, 9.613, 10.8], [3.259, 3.877, 16.216], [5.876, 3.805, 6.133], [0.498, 8.342, 11.664], [9.986, 3.518, 10.766], [6.238, 5.614, 10.723], [0.85, 4.245, 10.387], [10.291, 7.312, 7.855], [7.688, 7.738, 7.33], [4.943, 3.433, 7.443], [0.924, 3.908, 14.182], [8.811, 6.591, 7.663], [9.366, 3.856, 6.39], [3.839, 0.305, 6.088], [3.963, 8.75, 10.729], [5.399, 0.698, 6.485], [4.184, 5.944, 19.891], [1.873, 3.923, 11.579], [4.324, 1.282, 11.929], [4.81, 6.723, 12.489], [9.269, 1.212, 13.73], [8.606, 3.314, 11.583], [5.242, 8.067, 8.542], [7.524, 3.441, 10.357], [0.28, 0.581, 13.681], [3.756, 8.474, 9.114], [8.5, 3.417, 5.0], [6.584, 8.789, 7.92], [8.484, 10.378, 14.288], [2.694, 9.976, 12.747], [1.533, 9.385, 6.939], [3.312, 3.668, 7.233], [7.314, 9.8, 8.969], [9.17, 5.147, 14.935], [0.505, 9.265, 9.332], [5.182, 1.82, 7.675], [2.11, 3.567, 13.119], [0.816, 9.225, 18.538], [1.55, 0.625, 12.686], [1.046, 8.33, 8.118], [8.914, 9.796, 10.992], [8.532, 9.192, 25.5], [5.034, 0.128, 27.027], [4.791, 6.38, 22.658], [3.279, 7.675, 22.939], [1.116, 4.463, 19.444], [5.181, 4.737, 21.337], [8.668, 8.922, 23.221], [4.996, 8.888, 23.382], [10.234, 2.235, 22.948], [10.279, 5.06, 25.218], [1.527, 3.941, 25.504], [3.282, -0.196, 25.215], [3.28, 5.051, 25.209], [1.593, 6.438, 22.7], [10.282, -0.191, 25.207], [3.202, 3.959, 21.474], [1.401, 4.81, 21.48], [6.781, 6.527, 26.6], [1.529, 0.126, 27.028], [5.041, 3.228, 19.644], [5.008, -0.233, 21.626], [1.527, 2.568, 26.978], [1.524, 1.193, 23.301], [2.324, 1.975, 13.126], [5.026, 2.57, 26.982], [8.458, 4.856, 21.571], [3.279, 2.526, 25.022], [6.674, 8.908, 21.499], [6.796, 2.25, 22.928], [8.528, 5.38, 27.034], [0.038, 9.318, 15.7], [1.507, 3.703, 23.333], [1.549, 8.952, 23.438], [3.169, 1.038, 21.388], [10.28, 7.783, 25.021], [6.78, 7.781, 25.017], [6.68, 7.435, 22.794], [10.281, 6.53, 26.606], [5.031, 5.378, 27.023], [8.796, 9.0, 19.789], [10.282, 2.533, 25.02], [8.496, 3.661, 23.366], [3.281, 6.525, 26.597], [3.281, 7.777, 25.013], [10.282, 1.276, 26.602], [6.782, -0.192, 25.21], [6.782, 1.274, 26.605], [3.267, 2.418, 22.895], [8.521, 1.111, 23.176], [8.532, 0.126, 27.028], [1.53, 9.191, 25.499], [3.281, 1.274, 26.606], [10.254, 7.501, 22.926], [5.062, 3.689, 23.253], [8.53, 7.822, 26.973], [1.602, -0.181, 21.864], [5.03, 7.819, 26.971], [8.533, 2.568, 26.976], [5.03, 3.936, 25.503], [6.782, 5.056, 25.212], [8.531, 3.943, 25.505], [8.786, 4.438, 19.43], [5.003, 1.156, 23.104], [6.802, 6.062, 21.252], [1.533, 7.82, 26.972], [5.032, 9.19, 25.499], [0.255, 8.748, 21.381], [8.432, -0.307, 21.617], [1.533, 5.379, 27.029], [2.186, 6.075, 17.483], [6.776, 2.529, 25.024], [7.253, 1.769, 18.664], [1.785, 7.06, 19.937], [10.037, 6.688, 18.224], [6.884, 7.784, 16.994], [4.729, 5.89, 17.419], [2.113, 0.418, 16.731], [10.409, 3.831, 16.72], [10.237, 3.697, 21.548], [5.179, 9.592, 13.412], [9.327, 2.401, 14.832], [3.079, 6.765, 18.76], [4.475, 10.124, 11.999], [10.204, 7.883, 19.689], [6.831, 0.876, 21.364], [7.525, 6.229, 17.084], [3.591, 8.278, 18.278], [4.299, 5.152, 15.913], [6.876, 3.566, 21.399], [5.578, 1.796, 18.78], [5.694, 7.872, 15.81], [10.3, 0.76, 21.402], [8.687, 1.831, 12.342], [4.97, 1.85, 17.222], [8.179, 9.0, 16.498], [8.54, 6.37, 23.075], [0.635, 10.253, 17.102], [6.295, 8.253, 18.493], [10.079, 0.978, 17.482], [4.984, 0.318, 19.553], [5.712, 4.548, 15.274], [3.284, 8.99, 21.44], [8.4, 4.39, 12.722], [8.995, 7.62, 14.346], [9.978, 6.387, 21.016], [10.186, 4.777, 18.35]]}, "run_times": ["melt and quench of 2 cells with the learned potential PET-MAD, 64 runs (178 atoms): 2,289 to 5,426 s each on 4 vCPUs (AMD EPYC, Intel Xeon).", "r²SCAN relaxation, 127 runs (178 atoms): 216 to 880 s each on 16 vCPUs (AMD EPYC, Intel Xeon).", "HSE06 single point, 4 runs (178 atoms): 954 to 1,669 s each on 16 vCPUs (AMD EPYC, Intel Xeon)."]}